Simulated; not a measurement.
{"formula": "LaAu2Sb", "space_group": "Pmmn", "property": "Bader charges", "method": {"name": "r²SCAN, with Bader's analysis of the density", "program": "our DFT code", "known_error": "In our tests on over 100 crystals, our DFT code's and VASP's mean charges of an element differed by 0.01 e in the median, and by about 0.3 e at most, in perchlorates, where our DFT code's match a calculation with all the electrons."}, "notes": ["A Bader charge is not an oxidation state: in a salt it's usually smaller, and in an alloy it also counts how the atoms share the space.", "Our own script averages the atoms' charges, and gives any maximum of the density on a bond between two like atoms of a non-metal or metalloid to those atoms.", "Electrons between the atoms, as in an electride, count as an atom's unless the density has a maximum there.", "The values leave out spin–orbit coupling."], "structure": {"origin_choice": 2, "cell": {"a": 4.79, "b": 6.862, "c": 5.885}, "sites": [["La", "2a", 0.25, 0.25, 0.1337], ["Au", "4e", 0.25, -0.0027, 0.6722], ["Sb", "2b", 0.25, 0.75, 0.2805]], "relaxed_in": "r²SCAN", "starting_structure": "a calculated one from the Alexandria database"}, "values": {"mean_charges_e": {"La": 1.65, "Au": -0.8, "Sb": -0.04}, "mean_basin_volumes_Å3": {"La": 21.6, "Au": 25.0, "Sb": 25.1}}, "ground_state": {"method": "r²SCAN", "program": "our DFT code", "energy_above_hull_meV_per_atom": 128, "magnetic_order": "none"}, "run_times": {"this_property": ["Our DFT code, r²SCAN single point with Bader charges (8 atoms, 420 k-points): 31 s on 4 vCPUs (Intel Xeon)."]}}